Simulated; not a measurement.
{"step": "Al(CH3)2(Cp)* → Al(CH3)(Cp)* + CH3*", "abbreviations": {"Cp": "cyclopentadienyl, C5H5"}, "face": "Al₃Ta(110)", "about": "Part of a network of reactions for the thermal atomic layer deposition of Al3Ta on itself. The slab was cut from the crystal at rev-vdW-DF2's lattice (a = 3.846, c = 8.550 Å), and is 8.1 Å thick, with its lowest 57% of atoms held and Al outermost. In rev-vdW-DF2 it had the lowest surface energy of 23 endings of 9 low-index faces that aren't polar, each in its smallest cell, at chemical potentials midway between those of the film's equilibria with its two neighbouring solids. In rev-vdW-DF2's tests of this slab with Cl, CO and an adatom, a finer k-mesh than the energies' moved an energy of adsorption by up to 0.01 eV (0.7%), a wider cell (where the site was the same) by 0.01 eV (0.6%), and more held layers by 0.04 eV (2.3%), where the percentages are of those energies' mean size.", "method": "Plane-wave PAW DFT in our DFT code. rev-vdW-DF2 made the structures and vibrations, from starts that learned potentials proposed, and r²SCAN+rVV10, optB88-vdW and RPBE are single points on those structures. optB88-vdW is close kin to rev-vdW-DF2, so their agreement shows little, and RPBE has no dispersion, so it binds large fragments too weakly. A star marks what is adsorbed. Each fragment is alone in its cell on a clean face, where a film that grows is crowded and rough. Energies are electronic, with no zero-point energy unless they say so. The slab is Al66Ta18, with its lowest 48 atoms held, in a cell of 1.40 nm² by 27.5 Å, with a dipole correction. Its k-mesh is 2×2 shifted for structures and 3×3 for energies, which are extrapolated from a Gaussian smearing of 0.2 eV. Each energy had a search for lower electronic states. rev-vdW-DF2's also tested for a magnet, and the other methods have spin only where it found one. Wavenumbers are with the slab held still, so by the reduced mass the stretch of a bond to one of its atoms is too low, by up to about half where that atom is much the lighter. Reactants and products are each at their lowest found, and apart, from runs that aren't among those timed here. Free molecules and solids were relaxed in rev-vdW-DF2 too, in cells and meshes of their own, and each method has one cutoff for them and the slab. Atoms count as bonded within 1.22 times the sum of their covalent radii plus 0.1 Å, and hollows of different stacking aren't told apart.", "search": "The learned potential PET-MAD began 18 scans and 40 guesses with the bonds half made, and refined the lowest, which it also tried at 24 other places. Another learned potential climbed from 32 copies of the lowest tops. DFT tried 1 of the lowest paths, and a lower one may exist. Moves between sites and conformers are taken to be faster than the step. One calculator jumped between all these structures, which is the likely cause of any warning on its trajectory's energy.", "known_errors": ["Against 15 barriers of small molecules on Ru, Rh, Ir and NiAl, derived from measurements (three are those of functionals that match molecular beams, one of them RPBE), the mean absolute error was 0.41 eV (46% of the mean size) in rev-vdW-DF2, 0.50 (55%) in r²SCAN+rVV10, 0.35 (39%) in optB88-vdW and 0.16 (18%) in RPBE. On average rev-vdW-DF2 put the 7 from the gas 0.56 eV (77%) too low, the 5 splittings on the surface 0.29 eV (31%) too low and the 3 recombinations 0.28 eV (22%) too high. In rev-vdW-DF2, 29 differences between them of over 0.2 eV (0.87 on average) were 58% off, and 86% had the right sign. So rev-vdW-DF2 missed our pass mark (0.2 eV and 25%, with differences under 50% off and 85% right in sign). RPBE met it. Trends between faces are barely tested. No measured case had a halogen, a precursor or a large ligand, or was on Mo or a silicide.", "In all 26 whole reactions that were checked against tabulated enthalpies (of metal halides, carbonyls and RuO₄), all four methods put the way from the gaseous precursor to the film too far uphill, by a mean 1.6 to 1.9 eV a molecule (47% to 57% of the mean size). Their spread doesn't show this error, and how it's shared among the steps is unknown.", "A random 162 steps were searched again on PET-MAD alone, about three times as hard and from another seed. In rev-vdW-DF2 its top was over 0.1 eV lower (about 14% of a typical barrier) in 24, and that much higher in 11. Only 10 of the lower ones were converged saddles that lead to the products, and those were at most 0.5 eV lower.", "As a test of the program alone, VASP made r²SCAN+rVV10 single points on the same structures for 1099 steps of smaller fragments without spin. Its barriers differed from our DFT code's by a mean 0.004 eV (0.6% of their mean size), and by at most 0.03."], "outcome": "On the lowest proposed path DFT couldn't converge this step's saddle, so the barrier is only an estimate, which may be too high or too low. The top is no stationary point: DFT relaxed it with its reacting coordinates held where PET-MAD's path was highest, and with springs on any other bond within the adsorbate that was about to part. Its distances from the slab were held too, as a first relaxation slid away from that point or was otherwise unsound. ", "reaction_energy_eV": {"rev-vdW-DF2": 0.24, "r²SCAN+rVV10": 0.36, "optB88-vdW": 0.22, "RPBE": 0.04, "range": "0.32 eV, 149% of their mean size (0.14 eV without RPBE)", "signs": "agree"}, "in_rev-vdW-DF2": {"apart": {"Al(CH3)2(Cp)*": "Al to 2 Al and 1 Ta; C to 1 Al (×3)", "Al(CH3)(Cp)*": "Al to 3 Al and 1 Ta; C to 1 Al", "CH3*": "C to 1 Al"}, "at_the_top": {"bonds_to_the_slab_Å": {"Al1–Al(s)": [2.57, 2.94, 2.95], "Al1–Ta(s)": [2.59], "C2–Al(s)": [2.2, 2.24], "C6–Al(s)": [2.29], "C10–Al(s)": [2.41], "C18–Al(s)": [2.45]}, "own_bonds_Å": {"Al1–C6": 2.11, "Al1–C12": 2.43, "C10–C12": 1.41, "Al1–C14": 2.18, "C12–C14": 1.44, "C14–C16": 1.44, "C10–C18": 1.43, "C16–C18": 1.4}, "bader_charge_e": -1.46, "bader_charges_e": {"Al1": 1.1, "C2": -0.85, "C6": -0.87, "C10": -0.26, "C12": -0.19, "C14": -0.39, "C16": -0.12, "C18": -0.22}, "work_function_eV": {"clean": 4.01, "with_it": 3.27}, "d_band_centre_of_the_bonded_atoms_when_clean_eV": 0.47, "largest_move_of_a_slab_atom_Å": 0.14, "wavenumbers_cm-1": "60i 56 65 74 94 124 146 164 204 211 216 224 245 271 343 373 411 459 553 566 577 605 609 713 745 761 810 812 840 865 974 990 1042 1049 1088 1166 1225 1232 1322 1358 1363 1366 1370 1393 1397 1424 2841 2873 2881 2912 2968 2993 3095 3096 3110 3119 3127", "structure_Å": "Al1 0.00 0.00 1.32; C2 3.13 -1.64 1.83; H3 4.03 -2.13 2.27; H4 3.10 -0.61 2.23; H5 2.33 -2.24 2.31; C6 -1.01 -1.55 2.32; H7 -1.30 -2.60 2.12; H8 -1.92 -1.10 2.77; H9 -0.26 -1.68 3.13; C10 -0.41 3.00 2.33; H11 -1.16 3.78 2.22; C12 -0.63 1.73 2.90; H13 -1.60 1.33 3.19; C14 0.65 1.09 3.10; H15 0.83 0.24 3.76; C16 1.65 2.04 2.71; H17 2.73 1.90 2.80; C18 1.01 3.20 2.24; H19 1.49 4.14 1.98; Ta(s) 0.40 0.26 -1.22; Al(s) -1.00 2.46 0.06; Al(s) 1.83 -1.91 0.03; Al(s) -1.04 -1.99 0.08; Al(s) 4.42 -1.88 0.07; Al(s) 1.77 2.39 0.06"}}, "notes": ["No barrier was sought between the gas and its adsorbed state."], "run_times": ["a search for a fragment's poses with the learned potential PET-MAD (103 atoms): 958 s on 16 vCPUs (AMD EPYC).", "a search for a step's saddles with the learned potential PET-MAD (103 atoms): 1,644 s on 16 vCPUs (AMD EPYC).", "rev-vdW-DF2 search for a saddle and its ends in our DFT code, with the learned potential PET-MAD choosing the steps, 3 runs (103 atoms): 582 to 3,649 s each on 16 vCPUs (AMD EPYC).", "rev-vdW-DF2 relaxation of a slab in our DFT code (84 atoms): 35 s on 16 vCPUs (AMD EPYC).", "rev-vdW-DF2 single point on a slab in our DFT code, with a search for lower electronic states, 3 runs (84 to 103 atoms): 17 to 287 s each on 16 vCPUs (AMD EPYC).", "r²SCAN+rVV10 single point on a slab in our DFT code, with a search for lower electronic states, 2 runs (84 to 103 atoms): 101 to 207 s each on 16 vCPUs (AMD EPYC).", "optB88-vdW single point on a slab in our DFT code, with a search for lower electronic states, 2 runs (84 to 103 atoms): 38 to 63 s each on 16 vCPUs (AMD EPYC).", "RPBE single point on a slab in our DFT code, with a search for lower electronic states, 2 runs (84 to 103 atoms): 43 to 58 s each on 16 vCPUs (AMD EPYC).", "searches for saddles and their ends with a learned potential, and not DFT (103 atoms): 39 s on one shared H100.", "rev-vdW-DF2 relaxation of a held top in our DFT code, with the learned potential PET-MAD choosing the steps, 2 runs (103 atoms): 68 to 170 s each on 16 vCPUs (AMD EPYC, Intel Xeon).", "rev-vdW-DF2 force constants of an adsorbate by finite differences in our DFT code, 4 runs (103 atoms): 441 to 1,125 s each on 16 vCPUs (AMD EPYC, Intel Xeon)."]}